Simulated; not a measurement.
{"formula": "PtS2", "space_group": "P-3m1", "property": "optical phonons", "units": {"highest phonon at Γ without LO–TO splitting": "cm⁻¹", "highest phonon at Γ with LO–TO splitting": "cm⁻¹", "TO phonon at Γ": "cm⁻¹", "LO phonon at Γ": "cm⁻¹"}, "notes": ["The starting structure is a measured one from the Crystallography Open Database, with 3 atoms in the primitive cell.", "A method without structure_from relaxed the crystal itself. Its time sums all of its runs on this crystal, with any search of magnetic orders. A method with structure_from starts from that ground state, whose runs its time leaves out, and so does one with relaxed_again_from, which then relaxes the crystal by its own method. Runs on elements and free atoms, which many crystals share, are mostly left out too. Machines differ, so like runs' times can differ severalfold. K-points are counted before symmetry."], "caution": "Some of these results are doubtful; see the notes after them.", "calculated": {"learned potentials": [{"method": "PET-MAD, harmonic, on a structure that the potential relaxed and DFT didn't", "program": "the learned potential PET-MAD", "relaxed_again_from": "r²SCAN+rVV10", "calculation": "harmonic phonons in a learned potential", "notes": ["PET-MAD learned no dispersion forces, so the low modes that move whole layers, chains or molecules are unsure."], "values": {"highest phonon at Γ without LO–TO splitting": 339}, "vCPU_hours": 0.029, "longest_run": "phonopy, phonon spectrum and thermal properties from given force constants (3 atoms): 2 s on 4 vCPUs (Intel Xeon)"}, {"method": "PET-OMAD, harmonic, on a structure that the potential relaxed and DFT didn't", "program": "the learned potential PET-OMAD", "relaxed_again_from": "r²SCAN+rVV10", "calculation": "harmonic phonons in a learned potential", "notes": ["PET-OMAD learned no dispersion forces, so the low modes that move whole layers, chains or molecules are unsure."], "values": {"highest phonon at Γ without LO–TO splitting": 322}, "vCPU_hours": 0.019, "longest_run": "phonopy, phonon spectrum and thermal properties from given force constants (3 atoms): 1 s on 4 vCPUs (Intel Xeon)"}, {"method": "PET-OMat, harmonic, on a structure that the potential relaxed and DFT didn't", "program": "the learned potential PET-OMat", "relaxed_again_from": "r²SCAN+rVV10", "calculation": "harmonic phonons in a learned potential", "notes": ["PET-OMat learned no dispersion forces, so the low modes that move whole layers, chains or molecules are unsure."], "values": {"highest phonon at Γ without LO–TO splitting": 327}, "vCPU_hours": 0.022, "longest_run": "phonopy, phonon spectrum and thermal properties from given force constants (3 atoms): 2 s on 4 vCPUs (Intel Xeon)"}], "the local density approximation": [{"method": "LDA", "program": "our DFT code", "structure_from": "LDA", "calculation": "lattice dynamics at Γ", "qualified_as": {"highest phonon at Γ with LO–TO splitting": "the same as without the splitting, since it is a metal in LDA"}, "values": {"highest phonon at Γ without LO–TO splitting": 336, "highest phonon at Γ with LO–TO splitting": 336}, "vCPU_hours": 0.21, "longest_run": "Our DFT code, LDA DFPT Γ-point phonons with their ground state (3 atoms, 3,888 k-points): 48 s on 16 vCPUs (Intel Xeon)"}], "GGAs": [{"method": "BLYP", "program": "our DFT code", "structure_from": "BLYP", "calculation": "lattice dynamics at Γ", "caution": "Some of these results are doubtful; see the notes after them.", "values": {"highest phonon at Γ without LO–TO splitting": 309}, "vCPU_hours": 0.029, "longest_run": "Our DFT code, BLYP DFPT Γ-point phonons with their ground state (3 atoms, 144 k-points): 26 s on 4 vCPUs (Intel Xeon)"}, {"method": "BLYP", "program": "our DFT code", "structure_from": "BLYP", "calculation": "the dielectric response", "qualified_as": {"TO phonon at Γ": "the highest polar mode's", "LO phonon at Γ": "the highest of several in any direction"}, "caution": "Some of these results are doubtful; see the notes after them.", "values": {"highest phonon at Γ with LO–TO splitting": 309, "TO phonon at Γ": 303, "LO phonon at Γ": 303}, "vCPU_hours": 0.062, "longest_run": "Our DFT code, BLYP DFPT Γ-point phonons, permittivity and Born charges with their ground state (3 atoms, 144 k-points, 896-point k-mesh for the field's response in a reduced basis): 56 s on 4 vCPUs (AMD EPYC)"}, {"method": "PBE", "program": "our DFT code", "structure_from": "PBE", "calculation": "lattice dynamics at Γ", "caution": "Some of these results are doubtful; see the notes after them.", "values": {"highest phonon at Γ without LO–TO splitting": 324}, "vCPU_hours": 0.0056, "longest_run": "Our DFT code, PBE DFPT Γ-point phonons with their ground state (3 atoms, 243 k-points): 5 s on 4 vCPUs (AMD EPYC)"}, {"method": "PBE", "program": "our DFT code", "structure_from": "PBE", "calculation": "the dielectric response", "qualified_as": {"TO phonon at Γ": "the highest polar mode's", "LO phonon at Γ": "the highest of several in any direction"}, "caution": "Some of these results are doubtful; see the notes after them.", "values": {"highest phonon at Γ with LO–TO splitting": 324, "TO phonon at Γ": 317, "LO phonon at Γ": 318}, "vCPU_hours": 0.029, "longest_run": "Our DFT code, PBE DFPT Γ-point phonons, permittivity and Born charges with their ground state (3 atoms, 243 k-points, 400-point k-mesh for the field's response in a reduced basis): 26 s on 4 vCPUs (AMD EPYC)"}, {"method": "PBEsol", "program": "our DFT code", "structure_from": "PBEsol", "calculation": "lattice dynamics at Γ", "values": {"highest phonon at Γ without LO–TO splitting": 327}, "vCPU_hours": 0.037, "longest_run": "Our DFT code, PBEsol DFPT Γ-point phonons with their ground state (3 atoms, 864 k-points): 33 s on 4 vCPUs (Intel Xeon)"}, {"method": "PBEsol", "program": "our DFT code", "structure_from": "PBEsol", "calculation": "the dielectric response", "qualified_as": {"TO phonon at Γ": "the highest polar mode's", "LO phonon at Γ": "the highest of several in any direction"}, "caution": "Some of these results are doubtful; see the notes after them.", "values": {"highest phonon at Γ with LO–TO splitting": 327, "TO phonon at Γ": 322, "LO phonon at Γ": 323}, "vCPU_hours": 0.35, "longest_run": "Our DFT code, PBEsol DFPT Γ-point phonons, permittivity and Born charges with their ground state (3 atoms, 864 k-points, 3,024-point non-uniform k-mesh for the field's response in a reduced basis): 5.2 min on 4 vCPUs (AMD EPYC)", "notes_on_the_results": {"notes": ["In PBEsol, whose gaps are usually too narrow, the least direct gap is only 0.64 eV, so ε∞, which screens the LO–TO splitting, may be too large."]}}, {"method": "PBEsol, harmonic, on the crystal relaxed again in that", "program": "our DFT code", "relaxed_again_from": "r²SCAN+rVV10", "calculation": "harmonic phonons", "qualified_as": {"highest phonon at Γ without LO–TO splitting": "relaxed again to a c axis 7% shorter than its ground state's"}, "caution": "Some of these results are doubtful; see the notes after them.", "values": {"highest phonon at Γ without LO–TO splitting": 327}, "vCPU_hours": 5.6, "longest_run": "Our DFT code, PBEsol single point (3 atoms, 3,072 k-points): 82 s on 4 vCPUs (Intel Xeon)", "notes_on_the_results": {"notes": ["The crystal was first relaxed again in that method, from 18.68 to 17.56 Å³ per atom (with c 7% shorter than in r²SCAN+rVV10). That method has no dispersion forces, so the low modes that move whole layers, chains or molecules are unsure.", "The band gap in PBEsol is too small for Born charges, so the LO–TO splitting is left out near Γ, and the top of each band of modes may be too low.", "In PBEsol the crystal relaxed again to a c axis 7% shorter than its ground state's. So a difference from a value for the ground state's structure may be partly the structure's."]}}, {"method": "revPBE", "program": "our DFT code", "structure_from": "revPBE", "calculation": "lattice dynamics at Γ", "caution": "Some of these results are doubtful; see the notes after them.", "values": {"highest phonon at Γ without LO–TO splitting": 320}, "vCPU_hours": 0.012, "longest_run": "Our DFT code, revPBE DFPT Γ-point phonons with their ground state (3 atoms, 243 k-points): 11 s on 4 vCPUs (Intel Xeon)"}, {"method": "revPBE", "program": "our DFT code", "structure_from": "revPBE", "calculation": "the dielectric response", "qualified_as": {"TO phonon at Γ": "the highest polar mode's", "LO phonon at Γ": "the highest of several in any direction"}, "caution": "Some of these results are doubtful; see the notes after them.", "values": {"highest phonon at Γ with LO–TO splitting": 320, "TO phonon at Γ": 314, "LO phonon at Γ": 314}, "vCPU_hours": 0.03, "longest_run": "Our DFT code, revPBE DFPT Γ-point phonons, permittivity and Born charges with their ground state (3 atoms, 243 k-points, 400-point k-mesh for the field's response in a reduced basis): 27 s on 4 vCPUs (AMD EPYC)"}, {"method": "RPBE", "program": "our DFT code", "structure_from": "RPBE", "calculation": "lattice dynamics at Γ", "caution": "Some of these results are doubtful; see the notes after them.", "values": {"highest phonon at Γ without LO–TO splitting": 318}, "vCPU_hours": 0.016, "longest_run": "Our DFT code, RPBE DFPT Γ-point phonons with their ground state (3 atoms, 243 k-points): 14 s on 4 vCPUs (Intel Xeon)"}, {"method": "RPBE", "program": "our DFT code", "structure_from": "RPBE", "calculation": "the dielectric response", "qualified_as": {"TO phonon at Γ": "the highest polar mode's", "LO phonon at Γ": "the highest of several in any direction"}, "caution": "Some of these results are doubtful; see the notes after them.", "values": {"highest phonon at Γ with LO–TO splitting": 318, "TO phonon at Γ": 313, "LO phonon at Γ": 313}, "vCPU_hours": 0.028, "longest_run": "Our DFT code, RPBE DFPT Γ-point phonons, permittivity and Born charges with their ground state (3 atoms, 243 k-points, 400-point k-mesh for the field's response in a reduced basis): 25 s on 4 vCPUs (AMD EPYC)"}], "GGAs with dispersion forces": [{"method": "BEEF-vdW", "program": "VASP 6.6.1", "structure_from": "BEEF-vdW", "calculation": "lattice dynamics at Γ", "values": {"highest phonon at Γ without LO–TO splitting": 319}}, {"method": "optB86b-vdW", "program": "VASP 6.6.1", "structure_from": "optB86b-vdW", "calculation": "lattice dynamics at Γ", "values": {"highest phonon at Γ without LO–TO splitting": 327}}, {"method": "optB88-vdW", "program": "VASP 6.6.1", "structure_from": "optB88-vdW", "calculation": "lattice dynamics at Γ", "values": {"highest phonon at Γ without LO–TO splitting": 324}}, {"method": "PBE+D3", "program": "our DFT code", "structure_from": "PBE+D3", "calculation": "lattice dynamics at Γ", "qualified_as": {"highest phonon at Γ with LO–TO splitting": "the same as without the splitting, since it is a metal in PBE+D3"}, "values": {"highest phonon at Γ without LO–TO splitting": 331, "highest phonon at Γ with LO–TO splitting": 331}, "vCPU_hours": 0.19, "longest_run": "Our DFT code, PBE+D3 DFPT Γ-point phonons with their ground state (3 atoms, 3,888 k-points): 43 s on 16 vCPUs (Intel Xeon)"}, {"method": "rev-vdW-DF2", "program": "VASP 6.6.1", "structure_from": "rev-vdW-DF2", "calculation": "lattice dynamics at Γ", "values": {"highest phonon at Γ without LO–TO splitting": 326}}, {"method": "revPBE+D3", "program": "our DFT code", "structure_from": "revPBE+D3", "calculation": "lattice dynamics at Γ", "qualified_as": {"highest phonon at Γ with LO–TO splitting": "the same as without the splitting, since it is a metal in revPBE+D3"}, "values": {"highest phonon at Γ without LO–TO splitting": 347, "highest phonon at Γ with LO–TO splitting": 347}, "vCPU_hours": 0.11, "longest_run": "Our DFT code, revPBE+D3 DFPT Γ-point phonons with their ground state (3 atoms, 3,888 k-points): 24 s on 16 vCPUs (Intel Xeon)"}, {"method": "rVV10", "program": "VASP 6.6.1", "structure_from": "rVV10", "calculation": "lattice dynamics at Γ", "values": {"highest phonon at Γ without LO–TO splitting": 319}}, {"method": "vdW-DF-cx", "program": "VASP 6.6.1", "structure_from": "vdW-DF-cx", "calculation": "lattice dynamics at Γ", "values": {"highest phonon at Γ without LO–TO splitting": 330}}, {"method": "vdW-DF2", "program": "VASP 6.6.1", "structure_from": "vdW-DF2", "calculation": "lattice dynamics at Γ", "values": {"highest phonon at Γ without LO–TO splitting": 302}}, {"method": "vdW-DF3-opt2", "program": "VASP 6.6.1", "structure_from": "vdW-DF3-opt2", "calculation": "lattice dynamics at Γ", "values": {"highest phonon at Γ without LO–TO splitting": 327}}], "meta-GGAs": [{"method": "LAK", "program": "VASP 6.6.1", "structure_from": "LAK", "calculation": "lattice dynamics at Γ", "values": {"highest phonon at Γ without LO–TO splitting": 330}}, {"method": "MS2", "program": "VASP 6.6.1", "structure_from": "MS2", "calculation": "lattice dynamics at Γ", "values": {"highest phonon at Γ without LO–TO splitting": 341}}, {"method": "OFR2", "program": "VASP 6.6.1", "structure_from": "OFR2", "calculation": "lattice dynamics at Γ", "values": {"highest phonon at Γ without LO–TO splitting": 336}}, {"method": "revTPSS", "program": "VASP 6.6.1", "structure_from": "revTPSS", "calculation": "lattice dynamics at Γ", "caution": "Some of these results are doubtful; see the notes after them.", "values": {"highest phonon at Γ without LO–TO splitting": 330}}, {"method": "r²SCAN", "program": "our DFT code", "structure_from": "r²SCAN", "calculation": "lattice dynamics at Γ", "values": {"highest phonon at Γ without LO–TO splitting": 340}, "vCPU_hours": 0.091, "longest_run": "Our DFT code, r²SCAN DFPT Γ-point phonons with their ground state (3 atoms, 450 k-points): 82 s on 4 vCPUs (Intel Xeon)"}, {"method": "r²SCAN", "program": "our DFT code", "structure_from": "r²SCAN", "calculation": "the dielectric response", "qualified_as": {"TO phonon at Γ": "the highest polar mode's", "LO phonon at Γ": "the highest of several in any direction"}, "caution": "Some of these results are doubtful; see the notes after them.", "values": {"highest phonon at Γ with LO–TO splitting": 340, "TO phonon at Γ": 327, "LO phonon at Γ": 328}, "vCPU_hours": 0.11, "longest_run": "Our DFT code, r²SCAN DFPT Γ-point phonons, permittivity and Born charges with their ground state (3 atoms, 450 k-points, 576-point k-mesh for the field's response in a reduced basis): 97 s on 4 vCPUs (AMD EPYC)", "notes_on_the_results": {"notes": ["In r²SCAN, whose gaps are usually too narrow, the least direct gap is only 1.38 eV, so ε∞, which screens the LO–TO splitting, may be too large."]}}, {"method": "r²SCAN+D3", "program": "our DFT code", "structure_from": "r²SCAN+D3", "calculation": "lattice dynamics at Γ", "values": {"highest phonon at Γ without LO–TO splitting": 346}, "vCPU_hours": 0.07, "longest_run": "Our DFT code, r²SCAN+D3 DFPT Γ-point phonons with their ground state (3 atoms, 450 k-points): 63 s on 4 vCPUs (Intel Xeon)"}, {"method": "r²SCAN+D3", "program": "our DFT code", "structure_from": "r²SCAN+D3", "calculation": "the dielectric response", "qualified_as": {"TO phonon at Γ": "the highest polar mode's", "LO phonon at Γ": "the highest of several in any direction"}, "caution": "Some of these results are doubtful; see the notes after them.", "values": {"highest phonon at Γ with LO–TO splitting": 346, "TO phonon at Γ": 329, "LO phonon at Γ": 329}, "vCPU_hours": 0.16, "longest_run": "Our DFT code, r²SCAN+D3 DFPT Γ-point phonons, permittivity and Born charges with their ground state (3 atoms, 450 k-points, 1,920-point non-uniform k-mesh for the field's response in a reduced basis): 2.5 min on 4 vCPUs (AMD EPYC)", "notes_on_the_results": {"notes": ["In r²SCAN+D3, whose gaps are usually too narrow, the least direct gap is only 1.03 eV, so ε∞, which screens the LO–TO splitting, may be too large."]}}, {"method": "r²SCAN+D4", "program": "our DFT code", "structure_from": "r²SCAN+D4", "calculation": "lattice dynamics at Γ", "values": {"highest phonon at Γ without LO–TO splitting": 344}, "vCPU_hours": 0.022, "longest_run": "Our DFT code, r²SCAN+D4 finite-difference Γ-point phonons with their ground state (3 atoms, 450 k-points): 20 s on 4 vCPUs (Intel Xeon)"}, {"method": "r²SCAN+D4", "program": "our DFT code", "structure_from": "r²SCAN+D4", "calculation": "the dielectric response", "qualified_as": {"TO phonon at Γ": "the highest polar mode's", "LO phonon at Γ": "the highest of several in any direction"}, "caution": "Some of these results are doubtful; see the notes after them.", "values": {"highest phonon at Γ with LO–TO splitting": 344, "TO phonon at Γ": 328, "LO phonon at Γ": 328}, "vCPU_hours": 0.11, "longest_run": "Our DFT code, r²SCAN DFPT permittivity and Born charges with their ground state (3 atoms, 450 k-points, 576-point k-mesh for the field's response in a reduced basis): 83 s on 4 vCPUs (AMD EPYC)", "notes_on_the_results": {"notes": ["In r²SCAN, whose gaps are usually too narrow, the least direct gap is only 1.10 eV, so ε∞, which screens the LO–TO splitting, may be too large."]}}, {"method": "r²SCAN+rVV10", "program": "our DFT code", "structure_from": "r²SCAN+rVV10", "calculation": "lattice dynamics at Γ", "values": {"highest phonon at Γ without LO–TO splitting": 344}, "vCPU_hours": 0.062, "longest_run": "Our DFT code, r²SCAN+rVV10 finite-difference Γ-point phonons with their ground state (3 atoms, 450 k-points): 14 s on 16 vCPUs (Intel Xeon)"}, {"method": "r²SCAN+rVV10", "program": "our DFT code", "structure_from": "r²SCAN+rVV10", "calculation": "the dielectric response", "qualified_as": {"TO phonon at Γ": "the highest polar mode's", "LO phonon at Γ": "the highest of several in any direction"}, "caution": "Some of these results are doubtful; see the notes after them.", "values": {"highest phonon at Γ with LO–TO splitting": 344, "TO phonon at Γ": 327, "LO phonon at Γ": 328}, "vCPU_hours": 0.32, "longest_run": "Our DFT code, r²SCAN DFPT permittivity and Born charges with their ground state (3 atoms, 450 k-points, 576-point k-mesh for the field's response in a reduced basis): 3.8 min on 4 vCPUs (Intel Xeon)", "notes_on_the_results": {"notes": ["In r²SCAN, whose gaps are usually too narrow, the least direct gap is only 1.03 eV, so ε∞, which screens the LO–TO splitting, may be too large."]}}, {"method": "r²SCAN+rVV10", "program": "VASP 6.6.1", "structure_from": "r²SCAN+rVV10", "calculation": "the dielectric response", "qualified_as": {"TO phonon at Γ": "the highest polar mode's", "LO phonon at Γ": "the highest of several in any direction"}, "notes": ["The repeat took the electronic permittivity from our DFT code, so it doesn't test that."], "values": {"highest phonon at Γ with LO–TO splitting": 344, "TO phonon at Γ": 328, "LO phonon at Γ": 344}}, {"method": "r²SCAN+rVV10, harmonic", "program": "our DFT code", "structure_from": "r²SCAN+rVV10", "calculation": "harmonic phonons", "values": {"highest phonon at Γ without LO–TO splitting": 344, "highest phonon at Γ with LO–TO splitting": 344}, "vCPU_hours": 11, "longest_run": "Our DFT code, r²SCAN DFPT permittivity and Born charges with their ground state (3 atoms, 450 k-points, 576-point k-mesh for the field's response in a reduced basis): 3.8 min on 4 vCPUs (Intel Xeon)"}, {"method": "r²SCAN-L", "program": "VASP 6.6.1", "structure_from": "r²SCAN-L", "calculation": "lattice dynamics at Γ", "values": {"highest phonon at Γ without LO–TO splitting": 329}}, {"method": "SCAN", "program": "VASP 6.6.1", "structure_from": "SCAN", "calculation": "lattice dynamics at Γ", "values": {"highest phonon at Γ without LO–TO splitting": 347}}], "hybrid functionals": [{"method": "B3LYP", "program": "our DFT code", "structure_from": "B3LYP", "calculation": "lattice dynamics at Γ", "caution": "Some of these results are doubtful; see the notes after them.", "values": {"highest phonon at Γ without LO–TO splitting": 332}, "vCPU_hours": 1.5, "longest_run": "Our DFT code, B3LYP DFPT Γ-point phonons with their ground state (3 atoms, 144 k-points): 5.5 min on 16 vCPUs (Intel Xeon)"}, {"method": "B3LYP", "program": "our DFT code", "structure_from": "B3LYP", "calculation": "the dielectric response", "qualified_as": {"TO phonon at Γ": "the highest polar mode's", "LO phonon at Γ": "the highest of several in any direction"}, "caution": "Some of these results are doubtful; see the notes after them.", "values": {"highest phonon at Γ with LO–TO splitting": 332, "TO phonon at Γ": 332, "LO phonon at Γ": 332}, "vCPU_hours": 2.8, "longest_run": "Our DFT code, B3LYP DFPT Γ-point phonons with their ground state (3 atoms, 144 k-points): 5.5 min on 16 vCPUs (Intel Xeon)", "notes_on_the_results": {"notes": ["The field's k-mesh was a little too coarse. So the response is corrected by two thirds of the change that r²SCAN shows from that mesh to a converged one, since HSE06's electronic permittivity changed by about that share in our tests."]}}, {"method": "HSE06", "program": "our DFT code", "structure_from": "HSE06", "calculation": "lattice dynamics at Γ", "caution": "Some of these results are doubtful; see the notes after them.", "values": {"highest phonon at Γ without LO–TO splitting": 347}, "vCPU_hours": 0.35, "longest_run": "Our DFT code, HSE06 DFPT Γ-point phonons with their ground state (3 atoms, 243 k-points): 79 s on 16 vCPUs (Intel Xeon)"}, {"method": "HSE06", "program": "our DFT code", "structure_from": "HSE06", "calculation": "the dielectric response", "qualified_as": {"TO phonon at Γ": "the highest polar mode's", "LO phonon at Γ": "the highest of several in any direction"}, "caution": "Some of these results are doubtful; see the notes after them.", "values": {"highest phonon at Γ with LO–TO splitting": 350, "TO phonon at Γ": 347, "LO phonon at Γ": 350}, "vCPU_hours": 0.97, "longest_run": "Our DFT code, HSE06 DFPT permittivity and Born charges with their ground state (3 atoms, 75 k-points, 144-point k-mesh for the field's response in a reduced basis, 32-point k-mesh for the exact exchange in that response): 2.2 min on 16 vCPUs (AMD EPYC)"}, {"method": "HSE06+D3", "program": "our DFT code", "structure_from": "HSE06+D3", "calculation": "lattice dynamics at Γ", "values": {"highest phonon at Γ without LO–TO splitting": 360}, "vCPU_hours": 0.56, "longest_run": "Our DFT code, HSE06+D3 DFPT Γ-point phonons with their ground state (3 atoms, 525 k-points): 2.1 min on 16 vCPUs (Intel Xeon)"}, {"method": "HSE06+D3", "program": "our DFT code", "structure_from": "HSE06+D3", "calculation": "the dielectric response", "qualified_as": {"TO phonon at Γ": "the highest polar mode's", "LO phonon at Γ": "the highest of several in any direction"}, "values": {"highest phonon at Γ with LO–TO splitting": 360, "TO phonon at Γ": 352, "LO phonon at Γ": 353}, "vCPU_hours": 1.2, "longest_run": "Our DFT code, HSE06 DFPT permittivity and Born charges with their ground state (3 atoms, 144 k-points, 600-point k-mesh for the field's response in a reduced basis, 4×4×4 k-mesh for the exact exchange in that response): 2.2 min on 16 vCPUs (AMD EPYC)"}, {"method": "HSEsol", "program": "our DFT code", "structure_from": "HSEsol", "calculation": "lattice dynamics at Γ", "values": {"highest phonon at Γ without LO–TO splitting": 354}, "vCPU_hours": 0.78, "longest_run": "Our DFT code, HSEsol DFPT Γ-point phonons with their ground state (3 atoms, 450 k-points): 2.9 min on 16 vCPUs (Intel Xeon)"}, {"method": "HSEsol", "program": "our DFT code", "structure_from": "HSEsol", "calculation": "the dielectric response", "qualified_as": {"TO phonon at Γ": "the highest polar mode's", "LO phonon at Γ": "the highest of several in any direction"}, "values": {"highest phonon at Γ with LO–TO splitting": 355, "TO phonon at Γ": 351, "LO phonon at Γ": 355}, "vCPU_hours": 1.4, "longest_run": "Our DFT code, HSEsol DFPT Γ-point phonons with their ground state (3 atoms, 450 k-points): 2.9 min on 16 vCPUs (Intel Xeon)"}, {"method": "PBE0", "program": "our DFT code", "structure_from": "PBE0", "calculation": "lattice dynamics at Γ", "caution": "Some of these results are doubtful; see the notes after them.", "values": {"highest phonon at Γ without LO–TO splitting": 348}, "vCPU_hours": 0.36, "longest_run": "Our DFT code, PBE0 DFPT Γ-point phonons with their ground state (3 atoms, 243 k-points): 82 s on 16 vCPUs (Intel Xeon)"}, {"method": "PBE0", "program": "our DFT code", "structure_from": "PBE0", "calculation": "the dielectric response", "qualified_as": {"TO phonon at Γ": "the highest polar mode's", "LO phonon at Γ": "the highest of several in any direction"}, "caution": "Some of these results are doubtful; see the notes after them.", "values": {"highest phonon at Γ with LO–TO splitting": 352, "TO phonon at Γ": 348, "LO phonon at Γ": 352}, "vCPU_hours": 0.8, "longest_run": "Our DFT code, PBE0 DFPT Γ-point phonons with their ground state (3 atoms, 243 k-points): 82 s on 16 vCPUs (Intel Xeon)"}, {"method": "r²SCAN0", "program": "our DFT code", "structure_from": "r²SCAN0", "calculation": "lattice dynamics at Γ", "values": {"highest phonon at Γ without LO–TO splitting": 358}, "vCPU_hours": 1.2, "longest_run": "Our DFT code, r²SCAN0 DFPT Γ-point phonons with their ground state (3 atoms, 288 k-points): 4.6 min on 16 vCPUs (Intel Xeon)"}, {"method": "r²SCAN0", "program": "our DFT code", "structure_from": "r²SCAN0", "calculation": "the dielectric response", "qualified_as": {"TO phonon at Γ": "the highest polar mode's", "LO phonon at Γ": "the highest of several in any direction"}, "caution": "Some of these results are doubtful; see the notes after them.", "values": {"highest phonon at Γ with LO–TO splitting": 358, "TO phonon at Γ": 353, "LO phonon at Γ": 356}, "vCPU_hours": 1.7, "longest_run": "Our DFT code, r²SCAN0 DFPT Γ-point phonons with their ground state (3 atoms, 288 k-points): 4.6 min on 16 vCPUs (Intel Xeon)", "notes_on_the_results": {"notes": ["The field's k-mesh was a little too coarse. So the response is corrected by two thirds of the change that r²SCAN shows from that mesh to a converged one, since HSE06's electronic permittivity changed by about that share in our tests."]}}, {"method": "r²SCANh", "program": "our DFT code", "structure_from": "r²SCANh", "calculation": "lattice dynamics at Γ", "values": {"highest phonon at Γ without LO–TO splitting": 347}, "vCPU_hours": 1.9, "longest_run": "Our DFT code, r²SCANh DFPT Γ-point phonons with their ground state (3 atoms, 450 k-points): 7.0 min on 16 vCPUs (Intel Xeon)"}, {"method": "r²SCANh", "program": "our DFT code", "structure_from": "r²SCANh", "calculation": "the dielectric response", "qualified_as": {"TO phonon at Γ": "the highest polar mode's", "LO phonon at Γ": "the highest of several in any direction"}, "caution": "Some of these results are doubtful; see the notes after them.", "values": {"highest phonon at Γ with LO–TO splitting": 347, "TO phonon at Γ": 338, "LO phonon at Γ": 340}, "vCPU_hours": 2.1, "longest_run": "Our DFT code, r²SCANh DFPT Γ-point phonons with their ground state (3 atoms, 450 k-points): 7.0 min on 16 vCPUs (Intel Xeon)", "notes_on_the_results": {"notes": ["The field's k-mesh was a little too coarse. So the response is corrected by two thirds of the change that r²SCAN shows from that mesh to a converged one, since HSE06's electronic permittivity changed by about that share in our tests."]}}]}, "without_a_value": [{"methods": ["lattice dynamics at Γ, on AM05 in VASP"], "why": "Our set-up doesn't run it: It has no ground state to start from. The electrons did not reach self-consistency."}, {"methods": ["the dielectric response, on LDA in our DFT code"], "why": "Our set-up doesn't run it: A permittivity needs an insulator, and this crystal has no gap, or almost none. That goes by its ground state in LDA, and not by the real crystal."}, {"methods": ["the dielectric response, on revPBE+D3 in our DFT code"], "why": "Our set-up doesn't run it: A permittivity needs an insulator, and this crystal has no gap, or almost none. That goes by its ground state in revPBE+D3, and not by the real crystal."}, {"methods": ["the dielectric response, on PBE+D3 in our DFT code"], "why": "Our set-up doesn't run it: A permittivity needs an insulator, and this crystal has no gap, or almost none. That goes by its ground state in PBE+D3, and not by the real crystal."}], "notes_on_the_results": {"notes_on_several_methods": [{"methods": ["BLYP", "PBE", "revPBE", "RPBE", "revTPSS", "B3LYP", "HSE06", "PBE0"], "note": "Its relaxation moved far from the starting structure, so its bonding may differ from the real crystal's."}, {"methods": ["BLYP", "PBE", "revPBE", "RPBE", "revTPSS", "B3LYP", "HSE06", "PBE0"], "note": "Its layers, chains or molecules are all but unbound in this functional, so its volume probably depends on where the relaxation stopped."}, {"methods": ["BLYP in our DFT code, on the structure from BLYP", "PBE in our DFT code, on the structure from PBE", "PBEsol in our DFT code, on the structure from PBEsol", "revPBE in our DFT code, on the structure from revPBE", "RPBE in our DFT code, on the structure from RPBE", "r²SCAN in our DFT code, on the structure from r²SCAN", "r²SCAN+D3 in our DFT code, on the structure from r²SCAN+D3"], "note": "The k-mesh may be coarse for the vibrations. It wasn't refined further, since a small error in their forces would change the static permittivity by under 4%."}]}}